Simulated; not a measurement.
{"formula": "BaYMnO4", "space_group": "Pnma", "property": "relaxed structure and formation energy", "method": {"name": "r²SCAN+U (U = 1.7 eV on Mn)", "program": "dft", "known_error": "On oxides and halides with a U in our tests, it missed measured formation enthalpies by 0.03 eV per atom and volumes by 1% on average. Its competing phases and elements may have used any of our builds. Put on one zero, their energies agreed within 0.13 meV per atom in nine of ten, but about one magnetic run in fifty ended in another state."}, "notes": ["A learned potential took the relaxation's first steps, and DFT finished it. No distortion of lower symmetry was looked for, except any that an order of spins or orbitals brings, so the crystal may be unstable against one.", "The hull is built from a list of measured and predicted phases of these elements, in the same method. Most of those were relaxed by a learned potential and then loosely by DFT, which in a few left the potential's cell as it was.", "The energies of the metals with a U, and of O₂, F₂ and Cl₂, each have a shift that is fitted to measured formation enthalpies.", "A label such as Ba1 counts that element's sites, in the structure's order.", "The formation energy is relative to bcc Ba, hcp Y (ferromagnetic in r²SCAN, unlike the real metal; the moments lower that metal by about 40 meV per Y atom), Mn's fitted energy and O₂'s fitted energy.", "Our list of phases has no other structure of this formula, so none was compared.", "In our tests on oxides, the gap in r²SCAN with a U missed measured ones by 0.5 eV on average, and was about as often too wide as too narrow.", "r²SCAN+U can choose the wrong magnetic order, or give one to a crystal that really has none."], "caution": "Some of these results are doubtful; see the notes after them.", "values": {"formation_energy_eV_per_atom": -3.072, "energy_above_hull_meV_per_atom": 0, "band_gap_eV": 0.69, "gap_is_direct": true, "least_direct_gap_eV": 0.69, "density_g_per_cm3": 5.97, "volume_Å3_per_atom": 13.71, "magnetic_order": "antiferromagnetic", "kind_of_order_is_decided_in_this_method": true, "net_moment_μB_per_formula_unit": 0.0, "dimensions_of_bonding": 3, "is_polar": false, "nearest_neighbours_Å": {"Mn–O": 1.88, "Y–O": 2.21, "Ba–O": 2.67}, "neighbours": {"Ba1": "12 O at 2.78 to 3.24 Å [BaO₁₂ cuboctahedron]", "Ba2": "11 O at 2.67 to 3.19 Å", "Y1": "7 O at 2.30 to 2.37 Å and 2 Mn at 2.93 and 3.04 Å", "Y2": "7 O at 2.21 to 2.41 Å", "Mn1": "5 O (2 at 1.92, 2 at 1.98 and 1 at 2.03 Å) and 1 Y at 3.04 Å [MnO₅ square pyramid]", "Mn2": "6 O at 1.88 to 2.14 Å [MnO₆ octahedron, uneven bonds, angles 85 to 96°]", "O1 and O5": "1 Mn at 1.97 to 2.06 Å, 2 Y at 2.21 to 2.36 Å and 3 Ba at 2.83 to 3.19 Å", "O2": "2 Mn at 1.88 and 2.03 Å (167° apart) and 4 Ba (1 at 2.67, 2 at 2.86 and 1 at 3.20 Å)", "O3": "1 Mn at 1.98 Å, 3 Y (1 at 2.31, 1 at 2.37 and 1 at 2.41 Å) and 2 Ba at 3.13 and 3.24 Å", "O4": "2 Mn at 1.92 and 2.14 Å (177° apart), 1 Y at 2.36 Å and 3 Ba (1 at 2.78, 1 at 2.80 and 1 at 2.93 Å)"}, "shortest_distances_of_other_pairs_Å": {"Ba–Mn": 3.37, "Y–Y": 3.5, "Ba–Y": 3.65, "Mn–Mn": 3.88, "Ba–Ba": 3.88}, "lowest_mixture_of_other_formulas": [{"formula": "Ba2Mn2O5", "space_group": "Ama2", "share_of_atoms": 0.643, "formation_energy_eV_per_atom": -2.559, "structure_is_from": "our own calculations"}, {"formula": "Y2O3", "space_group": "Ia-3", "share_of_atoms": 0.357, "formation_energy_eV_per_atom": -3.96, "structure_is_from": "the Materials Project"}], "energy_above_that_mixture_meV_per_atom": -13}, "structure": {"cell": {"a": 13.134, "b": 5.705, "c": 10.243}, "sites": [["Ba", "4c", 0.0852, 0.25, 0.1001], ["Ba", "4c", 0.2881, 0.25, 0.824], ["Y", "4c", 0.0872, 0.25, 0.4872], ["Y", "4c", 0.3601, 0.25, 0.1906], ["Mn", "4c", 0.0341, 0.25, 0.7766], ["Mn", "4c", 0.3104, 0.25, 0.4761], ["O", "4c", 0.2162, 0.25, 0.3263], ["O", "4c", 0.4066, 0.25, 0.6118], ["O", "8d", 0.0015, 0.012, 0.6419], ["O", "8d", 0.1066, 0.0061, 0.867], ["O", "8d", 0.2149, 0.0067, 0.5603]], "relaxed_in": "r²SCAN+U (U = 1.7 eV on Mn)", "before_relaxation": {"source": "a guess, made by putting other elements into another crystal's structure, and relaxing or resizing it with learned potentials", "space_group": "Pnma", "cell": {"a": 13.15, "b": 5.701, "c": 10.249}, "sites": [["Ba", "4c", 0.0828, 0.25, 0.0961], ["Ba", "4c", 0.2852, 0.25, 0.823], ["Y", "4c", 0.088, 0.25, 0.4874], ["Y", "4c", 0.3587, 0.25, 0.1909], ["Mn", "4c", 0.033, 0.25, 0.7768], ["Mn", "4c", 0.3114, 0.25, 0.4773], ["O", "4c", 0.2181, 0.25, 0.3286], ["O", "4c", 0.4085, 0.25, 0.6117], ["O", "8d", 0.0039, 0.0097, 0.6415], ["O", "8d", 0.1059, 0.0058, 0.869], ["O", "8d", 0.218, 0.0053, 0.5601]]}}, "notes_on_the_results": {"notes": ["Through its 12 O, Ba1 shares faces with 5 Ba, 3 Y and 6 Mn, and corners with 5 Ba, 6 Y and 1 Mn. Through its 11 O, Ba2 shares faces with 3 Ba, 4 Y and 4 Mn, edges with 3 Y and 1 Mn, and corners with 9 Ba and 2 Y. Through its 7 O, Y1 shares faces with 3 Ba and 1 Mn, edges with 2 Ba, 5 Y and 1 Mn, and corners with 4 Ba, 1 Y and 2 Mn. Through its 7 O, Y2 shares faces with 4 Ba and 1 Mn, edges with 1 Ba, 3 Y and 2 Mn, and corners with 4 Ba, 1 Y and 2 Mn. Through its 5 O, Mn1 shares faces with 4 Ba, edges with 1 Ba and 3 Y, and corners with 2 Y and 3 Mn (Mn–O–Mn 167 to 177°). Through its 6 O, Mn2 shares faces with 6 Ba and 2 Y, and corners with 1 Ba, 2 Y and 3 Mn (Mn–O–Mn 167 to 177°).", "The relaxed crystal is itself among the listed phases, one built by analogy with a form of BaYFeO₄.", "Occupations of the d shells' natural orbitals, out of 1 for each spin, with U = 1.7 eV on Mn: Mn1, majority 1.00 × 2, 0.99, 0.94, 0.54 and minority 0.23, 0.14, 0.09 × 3; Mn2, majority 1.00, 0.99 × 2, 0.94, 0.51 and minority 0.23, 0.16, 0.09 × 2, 0.06.", "The electrons with a U may settle in several states, and this is the lowest that a search found in this cell.", "The band gap is direct, at a point near k = (0, 0.44, 0). Here k is in the reciprocal axes of the conventional cell."]}, "run_times": {"relaxation_and_ground_state": ["The learned potential PET-OMat, first guess at the structure, which DFT may not use (56 atoms): 14 s on 4 vCPUs (AMD EPYC).", "r²SCAN+U single point, 58 runs (spin-polarised): from 18 s (56 atoms, 16 k-points, light settings) to 3.1 min (56 atoms, 60 k-points) on 16 vCPUs, summing to 48 min.", "r²SCAN+U search for the lowest filling of the orbitals, 2 runs (56 atoms, 4 k-points, spin-polarised, light settings): 72 s to 3.5 min each on 4 vCPUs (Intel Xeon).", "r²SCAN+U relaxation, 3 runs (56 atoms, spin-polarised, 7 steps): from 95 s (16 k-points) to 2.9 min (45 k-points) on 16 vCPUs, summing to 6.4 min.", "r²SCAN+U single point with band energies, 3 runs (56 atoms, 60 k-points, spin-polarised): from 62 s (bands at 9 k-points) to 3.9 min (bands at 70 k-points) on 16 vCPUs (Intel Xeon), summing to 6.7 min.", "Together these used 17 vCPU-hours."]}}